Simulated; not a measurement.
{"formula": "C5H13N3O4S", "space_group": "P-1", "property": "relaxed structure and formation energy", "method": {"name": "r²SCAN+rVV10", "program": "dft", "known_error": "On molecular and organic crystals with hydrogen in our tests, none with a Hubbard U, it put 14 formation energies 0.1 eV per atom below their measured enthalpies, and made volumes 5% too small, on average. Its competing phases and elements may have used any of our builds. Put on one zero, their energies agreed within 0.13 meV per atom in nine of ten, but about one magnetic run in fifty ended in another state."}, "notes": ["The hull is built from a list of measured and predicted phases of these elements, in the same method. Most of those were relaxed by a learned potential and then loosely by DFT, which in a few left the potential's cell as it was.", "The formation energy leaves out zero-point energy, which matters with so much hydrogen, and in our tests those of compounds rich in N–H bonds lay 0.06 to 0.19 eV per atom below their measured enthalpies.", "The cohesive energy is relative to free atoms, and not to free molecules.", "An organic compound can lie far above the hull and still keep, since its bonds change only over high barriers.", "The groups are judged by their atoms' distances, and leave out bonds to metals.", "A label such as C1 counts that element's sites, in the structure's order.", "The formation energy is relative to graphite, H₂ molecules, O₂ molecules, N₂ molecules and orthorhombic S₈.", "Our list of phases has no other structure of this formula, so none was compared.", "In a crystal of molecules, the gap in r²SCAN+rVV10 was typically 35 to 45% narrower than by G₀W₀ in our tests."], "values": {"formation_energy_eV_per_atom": -0.529, "energy_above_hull_meV_per_atom": 96, "cohesive_energy_eV_per_atom": 4.29, "band_gap_eV": 3.41, "gap_is_direct": false, "least_direct_gap_eV": 3.58, "density_g_per_cm3": 1.53, "volume_Å3_per_atom": 8.8, "magnetic_order": "none", "covalent_groups_of_non_metals_per_formula_unit": {"C5H7N3OS": 1, "H2O": 3}, "dimensions_of_bonding": 0, "is_polar": false, "nearest_neighbours_Å": {"H–O": 0.98, "H–N": 1.01, "C–H": 1.08, "C–O": 1.27, "C–N": 1.31, "C–S": 1.75}, "neighbours": {"C1": "1 O at 1.27 Å, 1 N at 1.38 Å and 1 C at 1.39 Å", "C2": "2 N at 1.31 and 1.35 Å (124° apart) and 1 S at 1.75 Å", "C3": "1 H at 1.08 Å and 2 C at 1.39 and 1.40 Å (C–C–C 119°)", "C4": "2 N at 1.34 and 1.37 Å and 1 C at 1.40 Å", "C5": "3 H at 1.09 Å and 1 S at 1.79 Å", "H1": "1 N at 1.04 Å, facing 1 O at 1.69 Å (N–H···O 179°)", "H2, H3, H4, H5, H8 and H13": "1 O at 0.98 to 1.00 Å, facing 1 O at 1.62 to 1.72 Å (O–H···O 170 to 178°)", "H6, H7, H9 and H12": "1 C at 1.08 to 1.09 Å", "H10": "1 N at 1.02 Å, facing 1 O at 1.91 Å (N–H···O 172°)", "H11": "1 N at 1.01 Å, facing 1 N at 2.31 Å (N–H···N 165°)", "O1": "1 C at 1.27 Å", "O2, O3 and O4": "2 H at 0.98 to 1.00 Å (105 to 107° apart)", "N1": "1 H at 1.04 Å and 2 C at 1.35 and 1.38 Å (C–N–C 122°)", "N2": "2 C at 1.31 and 1.37 Å (116° apart)", "N3": "2 H at 1.01 and 1.02 Å (119° apart) and 1 C at 1.34 Å", "S": "2 C at 1.75 and 1.79 Å (101° apart)"}, "lowest_mixture_of_other_formulas": [{"formula": "(NH4)2CO3·H2O", "space_group": "Pnma", "share_of_atoms": 0.327, "formation_energy_eV_per_atom": -0.855, "structure_is_from": "OQMD"}, {"formula": "(NH4)2SO4", "space_group": "Pna2_1", "share_of_atoms": 0.288, "formation_energy_eV_per_atom": -0.92, "structure_is_from": "the Materials Project"}, {"formula": "(NH4)2S", "space_group": "Fm-3m", "share_of_atoms": 0.211, "formation_energy_eV_per_atom": -0.377, "structure_is_from": "OQMD"}, {"formula": "C", "share_of_atoms": 0.173}], "energy_above_that_mixture_meV_per_atom": 96}, "measured": ["Measured at 293 K: a = 6.848 Å, b = 6.865 Å, c = 11.763 Å, α = 76.88°, β = 81.14° and γ = 68.50° (Low et al., Acta Crystallographica C, 1994; COD 2009951). The relaxed volume is 8.4% smaller. In the measured cell, the relaxed fractional coordinates put every atom but H within 0.16 Å of its measured place, and every H within 0.28 Å. A measured place of H is often rough, above all where it was found with X-rays, which hardly see H and put it too near the atom that it is bonded to.", "Measured: volume 9.61 Å³/atom (293 K, diffraction)."], "structure": {"cell": {"a": 6.592, "b": 6.662, "c": 11.487, "alpha": 76.13, "beta": 82.68, "gamma": 69.33}, "sites": [["C", "2i", 0.1397, 0.2563, 0.4059], ["C", "2i", 0.2377, -0.0036, 0.5906], ["C", "2i", 0.2377, 0.082, 0.3483], ["C", "2i", 0.3297, 0.871, 0.4166], ["C", "2i", 0.3393, 0.6804, 0.7957], ["H", "2i", 0.0718, 0.3328, 0.5745], ["H", "2i", 0.0883, 0.5331, 0.2131], ["H", "2i", 0.107, 0.2995, 0.9561], ["H", "2i", 0.2131, 0.6663, 0.1146], ["H", "2i", 0.1951, 0.364, 0.0575], ["H", "2i", 0.2469, 0.5962, 0.766], ["H", "2i", 0.2377, 0.1102, 0.2517], ["H", "2i", 0.3081, 0.973, 0.0743], ["H", "2i", 0.3319, 0.6512, 0.8935], ["H", "2i", 0.4198, 0.7311, 0.2715], ["H", "2i", 0.491, 0.5454, 0.4077], ["H", "2i", 0.5079, 0.6264, 0.7627], ["H", "2i", 0.5244, 0.7806, 0.0633], ["O", "2i", 0.0463, 0.4548, 0.3561], ["O", "2i", 0.1172, 0.5772, 0.125], ["O", "2i", 0.2282, 0.2486, 0.0105], ["O", "2i", 0.3776, 0.8139, 0.1026], ["N", "2i", 0.1452, 0.2044, 0.5298], ["N", "2i", 0.3306, 0.828, 0.5395], ["N", "2i", 0.4217, 0.7013, 0.3626], ["S", "2i", 0.2205, 0.9718, 0.7461]], "relaxed_in": "r²SCAN+rVV10", "before_relaxation": {"source": "a measured one from the Crystallography Open Database", "space_group": "P-1", "cell": {"a": 6.848, "b": 6.865, "c": 11.763, "alpha": 76.88, "beta": 81.14, "gamma": 68.5}, "sites": [["C", "2i", 0.1439, 0.2583, 0.4083], ["C", "2i", 0.2326, 0.0046, 0.5875], ["C", "2i", 0.2374, 0.0866, 0.3517], ["C", "2i", 0.3219, 0.8828, 0.4175], ["C", "2i", 0.3227, 0.697, 0.7879], ["H", "2i", 0.074, 0.335, 0.579], ["H", "2i", 0.118, 0.545, 0.205], ["H", "2i", 0.119, 0.301, 0.952], ["H", "2i", 0.203, 0.666, 0.121], ["H", "2i", 0.206, 0.367, 0.047], ["H", "2i", 0.237, 0.616, 0.758], ["H", "2i", 0.245, 0.11, 0.257], ["H", "2i", 0.305, 0.958, 0.078], ["H", "2i", 0.307, 0.67, 0.882], ["H", "2i", 0.4, 0.742, 0.283], ["H", "2i", 0.452, 0.575, 0.405], ["H", "2i", 0.487, 0.636, 0.758], ["H", "2i", 0.499, 0.777, 0.067], ["O", "2i", 0.0578, 0.4518, 0.3595], ["O", "2i", 0.1204, 0.5738, 0.1278], ["O", "2i", 0.2292, 0.2495, 0.0065], ["O", "2i", 0.3745, 0.8147, 0.103], ["N", "2i", 0.145, 0.2087, 0.529], ["N", "2i", 0.3216, 0.8392, 0.5378], ["N", "2i", 0.4123, 0.713, 0.3661], ["S", "2i", 0.2144, 0.9816, 0.7395]]}}, "notes_on_the_results": {"notes": ["DFT reaches this structure both by itself and after a learned potential has taken the relaxation's first steps. No distortion of lower symmetry was looked for, except any that an order of spins or orbitals brings, so the crystal may be unstable against one.", "Its volume ends 8% smaller than in the measured structure from which it began. The calculation leaves out thermal and zero-point expansion.", "The strongest bonds, judged by their lengths, form separate C₅H₇ON₃S and H₂O groups, and the shortest contact between those is H–O at 1.62 Å. Between atoms other than H it is O–O at 2.62 Å.", "The relaxed crystal is itself among the listed phases, and the Materials Project or the COD lists a sample in its space group.", "No moments survive from a start with parallel spins.", "The band gap is indirect, from a point near k = (0.05, −0.1, 0.3) to the zone-boundary point k = (0.5, 0.5, 0.5). The least direct gap lies at a point near k = (−0.43, 0.17, 0.49). Here k is in the reciprocal axes of the conventional cell."]}, "run_times": {"relaxation_and_ground_state": ["The learned potential PET-MAD, first guess at the structure, which DFT may not use (52 atoms): 32 s on 4 vCPUs (AMD EPYC).", "r²SCAN+rVV10 single point, 2 runs (52 atoms, 24 k-points, spin-polarised): 13 to 14 s each on 16 vCPUs (AMD EPYC).", "r²SCAN+rVV10 relaxation, 4 runs (52 atoms): from 15 s (18 k-points, 10 steps) to 30 s (24 k-points, 13 steps) on 16 vCPUs (AMD EPYC), summing to 80 s.", "r²SCAN+rVV10 single point with band energies, 3 runs (52 atoms, 24 k-points): from 8 s (bands at 15 k-points) to 22 s (bands at 114 k-points) on 16 vCPUs (AMD EPYC), summing to 47 s.", "Together these used 43 vCPU-minutes."]}}